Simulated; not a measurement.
{"formula": "GaPSe2S2", "space_group": "P1", "property": "phonon spectrum", "method": {"name": "harmonic phonons by finite displacements in r²SCAN+rVV10", "program": "The DFT code for the forces and phonopy 4.13 for the dynamical matrices, with our own scripts for the force constants, their interpolation and the sums", "known_error": "In our tests of r²SCAN on insulators without moments, the highest optical frequency at Γ, without any longitudinal shift, was typically 1.3% from the measured one (91 crystals) and the entropy at 298 K 1.2% (62), with nine in ten within about 6 and 4%, but one soft polar mode was 30% too low. Those tests had phonopy's usual interpolation, and not this one, which hasn't been tested against measurement. It's least sure for the softest sound waves, which it can make too stiff or too soft, and so for the displacements, above all in layers, chains or molecules."}, "notes": ["The force constants are from frozen waves at 8 distinct wavevectors, on a superlattice that is at least 11 Å across.", "The LO–TO splitting is from Born charges and ε∞ found by perturbation theory with r²SCAN.", "The optical frequencies at Γ are without the shift of the longitudinal modes.", "The sums over the modes are given whether or not the crystal survives to each temperature, and leave out anharmonicity and thermal expansion.", "An instability between the calculated wavevectors could be missed, as could a weak one to a uniform strain.", "The Debye temperature is that of a Debye spectrum with the same mean frequency, and can lie far from the usual one, which rests on the sound waves.", "Wavevectors q are in the reciprocal axes of the conventional cell.", "The remaining notes are on the crystal's structure and ground state.", "The gap in r²SCAN+rVV10 is typically 20 to 30% too narrow, by our tests."], "structure": {"cell": {"a": 5.628, "b": 5.631, "c": 5.941, "alpha": 117, "beta": 117.19, "gamma": 90.33}, "sites": [["Ga", "1a", 0, 0, 0], ["P", "1a", 0.2349, 0.7563, 0.4998], ["Se", "1a", 0.3641, 0.4119, 0.2489], ["Se", "1a", 0.5903, 0.123, 0.7521], ["S", "1a", 0.1395, 0.6455, 0.7394], ["S", "1a", 0.897, 0.8554, 0.2585]], "relaxed_in": "r²SCAN+rVV10", "starting_structure": "a calculated one from the Open Quantum Materials Database"}, "values": {"has_imaginary_modes": false, "highest_frequency_cm-1": 551, "optical_frequencies_at_gamma_cm-1": [76, 81, 133, 135, 163, 164, 212, 222, 244, 285, 331, 348, 418, 504, 522], "highest_longitudinal_frequency_at_gamma_cm-1": 547, "frequencies_at_zone_boundary_cm-1": {"q = (0, 1/2, 1/2)": [39, 48, 72, 88, 94, 127, 142, 147, 163, 200, 234, 241, 294, 330, 355, 424, 515, 550], "q = (1/2, 0, 1/2)": [43, 54, 76, 88, 97, 118, 131, 153, 163, 206, 221, 244, 295, 336, 352, 423, 517, 548], "q = (1/2, 0, 0)": [46, 56, 72, 79, 94, 117, 141, 146, 163, 205, 234, 254, 281, 334, 352, 431, 526, 527], "q = (0, 1/2, 0)": [48, 60, 75, 85, 91, 114, 124, 155, 162, 211, 221, 251, 297, 328, 350, 441, 516, 532], "q = (1/2, 1/2, 0)": [61, 70, 76, 81, 86, 109, 129, 154, 163, 207, 240, 249, 294, 331, 350, 431, 526, 538], "q = (1/2, 1/2, 1/2)": [64, 68, 71, 79, 91, 108, 138, 149, 163, 214, 232, 249, 296, 330, 352, 436, 511, 549], "q = (0, 0, 1/2)": [66, 66, 87, 88, 112, 117, 130, 149, 153, 189, 235, 249, 292, 326, 356, 445, 525, 546]}, "dispersion_cm-1": {"(ζ, 0, 0)": {"ζ = 0": [0, 0, 0, 78, 81, 135, 137, 163, 170, 212, 222, 255, 287, 334, 349, 423, 522, 523], "ζ = 1/8*": [20, 23, 34, 78, 80, 133, 137, 162, 167, 213, 223, 255, 286, 334, 350, 425, 523, 523], "ζ = 1/4*": [35, 42, 62, 75, 82, 126, 137, 155, 164, 210, 228, 255, 284, 333, 351, 428, 525, 525], "ζ = 3/8*": [43, 53, 72, 78, 88, 120, 138, 149, 163, 206, 232, 254, 282, 334, 352, 430, 526, 527], "ζ = 1/2": [46, 56, 72, 79, 94, 117, 141, 146, 163, 205, 234, 254, 281, 334, 352, 431, 526, 527]}, "(0, ζ, 0)": {"ζ = 0": [0, 0, 0, 77, 82, 134, 140, 164, 166, 214, 222, 250, 288, 333, 351, 437, 506, 526], "ζ = 1/8*": [20, 24, 34, 77, 82, 130, 139, 161, 165, 215, 220, 250, 290, 332, 351, 438, 507, 527], "ζ = 1/4*": [36, 44, 62, 76, 84, 120, 136, 159, 164, 216, 218, 251, 293, 331, 350, 439, 511, 529], "ζ = 3/8*": [46, 57, 72, 83, 88, 112, 129, 157, 162, 213, 220, 251, 296, 329, 350, 440, 514, 531], "ζ = 1/2": [48, 60, 75, 85, 91, 114, 124, 155, 162, 211, 221, 251, 297, 328, 350, 441, 516, 532]}, "(0, 0, ζ)": {"ζ = 0": [0, 0, 0, 76, 81, 134, 144, 163, 170, 212, 222, 251, 286, 334, 350, 434, 505, 532], "ζ = 1/8*": [27, 27, 35, 77, 82, 133, 142, 162, 168, 213, 220, 251, 287, 333, 351, 436, 508, 534], "ζ = 1/4*": [50, 50, 65, 78, 86, 128, 137, 157, 162, 205, 225, 251, 290, 330, 353, 440, 514, 538], "ζ = 3/8*": [63, 64, 80, 83, 102, 120, 133, 153, 156, 194, 232, 250, 292, 327, 355, 444, 522, 544], "ζ = 1/2": [66, 66, 87, 88, 112, 117, 130, 149, 153, 189, 235, 249, 292, 326, 356, 445, 525, 546]}}, "density_of_states": {"bin_width_cm-1": 40, "percent_of_modes": [1, 18, 13, 13, 6, 10, 6, 6, 11, 0, 5, 1, 3, 8]}, "mean_frequency_cm-1": 226, "mean_frequency_by_element_cm-1": {"Ga": 175, "P": 389, "Se": 145, "S": 251}, "debye_temperature_of_the_mean_frequency_K": 434, "widest_gap_cm-1": 58, "branch_groups": [{"branches": 9, "range_cm-1": [0, 172], "kinetic_energy_percent": {"Se": 46, "S": 28, "Ga": 20}}, {"branches": 3, "range_cm-1": [189, 259], "kinetic_energy_percent": {"Se": 43, "S": 24, "Ga": 24}}, {"branches": 1, "range_cm-1": [281, 298], "kinetic_energy_percent": {"S": 47, "Se": 30, "P": 12, "Ga": 10}}, {"branches": 2, "range_cm-1": [326, 361], "kinetic_energy_percent": {"S": 73, "Ga": 19}}, {"branches": 1, "range_cm-1": [419, 446], "kinetic_energy_percent": {"P": 79, "Se": 14}}, {"branches": 2, "range_cm-1": [504, 551], "kinetic_energy_percent": {"P": 62, "S": 36}}], "zero_point_energy_meV_per_atom": 42.1, "vibrational_free_energy_meV_per_atom": {"50 K": 41, "100 K": 38, "200 K": 20, "298 K": -7, "600 K": -130, "1000 K": -352}, "vibrational_entropy_J_per_K_mol_atoms": {"50 K": 3.9, "100 K": 10.8, "200 K": 22.2, "298 K": 30.5, "600 K": 46.7, "1000 K": 59.2}, "isochoric_heat_capacity_J_per_K_mol_atoms": {"50 K": 6.9, "100 K": 13.2, "200 K": 19.5, "298 K": 22.0, "600 K": 24.1, "1000 K": 24.6}, "isochoric_specific_heat_at_298_K_J_per_g_K": 0.408, "mean_on_site_force_constant_N_per_m": {"Ga": 166, "P": 323, "Se": 139, "S": 157}, "rms_displacement_along_one_axis_at_298_K_Å": {"Ga": 0.104, "P": 0.095, "Se": 0.112, "S": 0.115}, "rms_displacement_along_one_axis_at_0_K_Å": {"Ga": 0.045, "P": 0.047, "Se": 0.046, "S": 0.056}, "rms_displacement_by_axis_at_298_K_Å": {"Ga": {"a": 0.104, "b": 0.105, "c": 0.103}, "P": {"a": 0.096, "b": 0.096, "c": 0.091}, "Se": {"a": 0.108, "b": 0.107, "c": 0.128}, "S": {"a": 0.11, "b": 0.111, "c": 0.1}}}, "ground_state": {"method": "r²SCAN+rVV10", "program": "dft", "energy_above_hull_meV_per_atom": 2, "magnetic_order": "none"}, "notes_on_the_results": {"notes": ["For the interpolation, each force constant, apart from the dipoles' part, which is summed by Ewald's method, is shared among its pair's periodic images, with weights that fall as the seventh power of their distance, and the shares are then adjusted to meet Born and Huang's conditions of rotational invariance and zero stress. That leaves the modes at the superlattice's own wavevectors as they were calculated.", "The zone's boundary is listed only where a wave doubles the cell. The softest mode there has 58% of its kinetic energy on Se, 22% on Ga and 12% on S.", "The dispersion's lines are in the reciprocal axes of the conventional cell, and run from Γ up to the wave that doubles the primitive cell. A point with * is interpolated, which is least sure for the lowest branches, and can make a real mode imaginary, or an imaginary one real. At ζ = 0 the longitudinal modes have their shift for that direction."]}, "run_times": {"this_property": ["r²SCAN+rVV10 single point, 37 runs (6 atoms, 192 k-points): 19 to 28 s each on 4 vCPUs (AMD EPYC), summing to 13 min.", "r²SCAN+rVV10 single point, 126 runs (12 atoms, 96 k-points): 9 to 25 s each on 16 vCPUs, summing to 27 min.", "r²SCAN DFPT permittivity and Born charges with their ground state (6 atoms, 120 k-points, further k-points of its own for the field's response): 19 s on 16 vCPUs (Intel Xeon).", "phonopy, phonon spectrum and thermal properties from given force constants (6 atoms): 2 s on 4 vCPUs (AMD EPYC).", "phonopy, phonon spectrum and thermal properties from given force constants (6 atoms): 12 s on 1 vCPU (Intel Xeon).", "phonopy, phonon density of states from given force constants (6 atoms): 5 s on 1 vCPU (Intel Xeon).", "phonopy, phonon dispersion from given force constants (6 atoms): 1 s on 1 vCPU (Intel Xeon).", "Together these used 8.1 vCPU-hours."]}}